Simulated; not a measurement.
{"formula": "Dy3Zn11", "space_group": "Immm", "property": "optical response and colour of a metal", "method": {"name": "r²SCAN", "program": "our DFT code", "known_error": "In our tests on 21 metals, its reflectance near 633 nm missed the measured one by 4 percentage points in the median, but by 19 to 28 in copper, TiN and AuAl₂, and in an earlier test by 38 in VN."}, "notes": ["The spectrum is that of independent particles, without local fields or spin–orbit coupling. The free electrons' damping isn't calculated, but taken as 0.1 eV. The transitions between bands are smeared by 0.1 eV, and their lifetimes, which would smooth peaks and dips, are left out.", "A reflectance is a flat surface's at normal incidence, and the colour is that of its mirror reflection in daylight. They and ε are means over polarisations. The film is free-standing and has that mean ε, and the sunlight is AM1.5G. The sphere is far smaller than the wavelength, and a value for a range is a mean over photon energy.", "The 4f electrons of Dy are held in the core, so every transition from or to them is missing.", "The lowest plasmon is taken as the first energy at which ε₁ rises through zero with an ε₂ under 2, or under 5 if that zero is sharp. The strongest peak of energy loss can lie far higher. Over 8 eV ε₁ often grazes zero, so the plasmon can be many eV wide, and another zero could have counted. Its energy hasn't been tested against measurement.", "The remaining notes are on the crystal's structure and ground state.", "Dy is calculated as trivalent, with its 4f electrons held in the core, so their moment and levels are left out. Its PAW file is pslibrary's, regenerated with an added f projector that was set by agreement with VASP."], "values": {"unscreened_plasma_energy_of_free_electrons_eV": 4.25, "least_unscreened_plasma_energy_over_polarisations_eV": 3.57, "polarisation_of_plasmon_and_onset": "along a", "lowest_plasmon_eV": 13.45, "interband_onset_eV": null, "reflectance_percent": {"450 nm": 58, "550 nm": 55, "633 nm": 63, "650 nm": 64}, "permittivity_at_633_nm": {"ε1": -9.3, "ε2": 21}, "interband_ε2": {"0.5 eV": 78, "0.75 eV": 44, "1 eV": 32, "1.25 eV": 35, "1.5 eV": 32, "2 eV": 19, "3 eV": 13, "5 eV": 8.6}, "plasmonic_quality_−ε1/ε2_at_633_nm": 0.45, "colour_CIELAB": {"L*": 80, "a*": 4, "b*": -1, "C*": 4}, "sunlight_absorbed_by_an_opaque_piece_percent": 36, "daylight_through_a_10_nm_film_percent": 23, "width_of_hyperbolic_range_eV": 0.0, "absorption_of_a_small_sphere_in_water_um2_per_um3": {"400 to 700 nm": 15, "700 to 1350 nm": 4.5}, "mean_interband_ε2_from_800_to_2500_nm": 40}, "structure": {"cell": {"a": 4.331, "b": 8.734, "c": 12.794}, "sites": [["Dy", "2a", 0, 0, 0], ["Dy", "4i", 0, 0, 0.293], ["Zn", "2d", 0.5, 0, 0.5], ["Zn", "4h", 0, 0.1812, 0.5], ["Zn", "8l", 0, 0.2827, 0.1396], ["Zn", "8l", 0, 0.3599, 0.3434]], "relaxed_in": "r²SCAN", "starting_structure": "a calculated one from the Materials Project"}, "ground_state": {"method": "r²SCAN", "program": "our DFT code", "energy_above_hull_meV_per_atom": 0, "magnetic_order_without_4f_moments": "none"}, "notes_on_the_results": {"notes": ["The free electrons' plasma energy is 4.25 eV (5.2 along a, 3.6 along b and 3.7 along c). The plasmon is given for light polarised along a, where the crystal conducts best. That polarisation's ε₁ first rises through zero at 2.15 eV, but with an ε₂ of 12 that is too damped to count as a plasmon. The lowest zero that is sharp, or has little loss, is the plasmon at 13.45 eV.", "For light polarised along a, the ε₂ of the transitions between bands is already over 1 at 0.3 eV, the lowest energy that is looked at, so no onset is given. A clear window, in which it stays under 1 just above the plasmon, is looked for only where the plasmon lies under 5 eV.", "At 633 nm, by axis, ε is −4.2 + 13i along a, −13 + 26i along b and −11 + 23i along c. Depending on the polarisation, it reflects 54% along a, 69% along b and 66% along c, a contrast of 14 points by the unrounded values.", "The absorption of a small sphere of it in water has no strong, clear peak between 0.5 and 5 eV, but rises to 64 μm² per μm³ by 5 eV. The sphere's plasmon needs ε₁ near −3.5 and a small ε₂.", "From 2.15 eV to 2.83 eV, ε₁ is negative for one polarisation and positive for another, and that is the widest of several such stretches. But to count as hyperbolic it has to be larger in size than ε₂ in both, and no such range is 0.05 eV wide. Within that stretch it comes nearest at 2.28 eV, where ε is 2.5 + 14i along a, −8.0 + 23i along b and −5.1 + 18i along c."]}, "run_times": {"this_property": ["Our DFT code, r²SCAN single point with independent-particle optics (14 atoms, 288 k-points, 87 empty bands): 57 min on 4 vCPUs (AMD EPYC)."]}}